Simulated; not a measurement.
{"formula": "NaSmSe2", "space_group": "R-3m", "property": "infrared spectrum", "method": {"name": "r²SCAN+rVV10, from the harmonic vibrations at Γ and the Born charges, with the response to a field in r²SCAN", "program": "our DFT code", "known_error": "In our tests of r²SCAN on 200 measured infrared and Raman lines of 41 crystals, half of the frequencies were within 1.6% and nine in ten within 7%, soft ones worst, but no intensity was compared with a measurement; none of those tests used our PAW files with 4f in the core."}, "notes": ["By symmetry, the optical modes are A1g + Eg, seen in Raman spectra alone; and 2A2u + 2Eu, seen in infrared spectra alone.", "Only a few kinds of bond are examined in naming a mode's motion, so it may also stretch others.", "The lines are at their harmonic, transverse frequencies. Stability away from Γ wasn't calculated. Intensities are areas, averaged over directions and for a mole of the formula as it's written. A relative one has the largest as 100, and is null where symmetry forbids the line. Brackets give the direction of the field that is absorbed. Only the main shares of the kinetic energy are given.", "The remaining notes are on the crystal's structure and ground state.", "Sm is calculated as trivalent, with its 4f electrons held in the core, so their moment and levels are left out. Its PAW file is pslibrary's, regenerated with an added f projector that was set by agreement with VASP.", "Sm's empty 4f level may really lie below the conduction band, and narrow the gap.", "The gap in r²SCAN+rVV10 is usually too narrow, unless a real 4f level lies inside it."], "structure": {"cell": {"a": 4.191, "c": 20.617}, "sites": [["Na", "3a", 0, 0, 0], ["Sm", "3b", 0, 0, 0.5], ["Se", "6c", 0, 0, 0.2458]], "relaxed_in": "r²SCAN+rVV10", "starting_structure": "a calculated one from the Materials Project"}, "values": {"infrared_active_lines": 4, "strongest_line_cm-1": 144, "its_intensity_km_per_mol": 552, "total_intensity_km_per_mol": 959, "highest_polar_longitudinal_frequency_cm-1": 219, "lines": [{"frequency_cm-1": 111, "symmetry": "Eu (⊥ c)", "relative_intensity": 32, "raman_active": false, "kinetic_energy": "Sm 46%, Na 35%, Se 19%", "motion": "stretches Sm–Se"}, {"frequency_cm-1": 132, "symmetry": "Eg", "relative_intensity": null, "raman_active": true, "kinetic_energy": "Se 100%"}, {"frequency_cm-1": 144, "symmetry": "Eu (⊥ c)", "relative_intensity": 100, "raman_active": false, "kinetic_energy": "Na 58%, Se 33%", "motion": "stretches Na–Se"}, {"frequency_cm-1": 156, "symmetry": "A2u (∥ c)", "relative_intensity": 41, "raman_active": false, "kinetic_energy": "Na 49%, Se 38%", "motion": "stretches Na–Se"}, {"frequency_cm-1": 164, "symmetry": "A1g", "relative_intensity": null, "raman_active": true, "kinetic_energy": "Se 100%"}, {"frequency_cm-1": 190, "symmetry": "A2u (∥ c)", "relative_intensity": 0, "raman_active": false, "kinetic_energy": "Na 45%, Sm 41%"}]}, "ground_state": {"method": "r²SCAN+rVV10", "program": "our DFT code", "energy_above_hull_meV_per_atom": 0, "magnetic_order_without_4f_moments": "none"}, "notes_on_the_results": {"notes": ["The Born charges, as means over directions and each element's atoms, are 1.27 for Na, 3.65 for Sm and −2.46 for Se. A line's dipole needn't follow from the mean Born charges, since their principal values run from 1.09 to 1.64 for Na, from 2.09 to 4.43 for Sm and from −2.76 to −1.86 for Se.", "The remaining notes are on the crystal's structure and ground state.", "An estimate puts this formula's other structure higher. It rests on a stored DFT result in VASP's r²SCAN+rVV10, shifted by a fit to the scale of our DFT code's r²SCAN+rVV10. Only the shift depends on a structure that a learned potential relaxed."]}, "run_times": {"this_property": ["Our DFT code, r²SCAN+rVV10 finite-difference Γ-point phonons with their ground state (4 atoms, 196 k-points): 1.9 min on 16 vCPUs (AMD EPYC).", "Our DFT code, r²SCAN DFPT permittivity and Born charges with their ground state (4 atoms, 196 k-points, 256-point k-mesh for the field's response in a reduced basis, 1,944-point k-mesh for the sum of the electric susceptibility): 3.4 min on 4 vCPUs (AMD EPYC).", "Together these used 44 vCPU-minutes."]}}